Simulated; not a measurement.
{"formula": "Fr2NaSbF6", "space_group": "Fm-3m", "property": "band gap", "method": {"name": "HSE06, without phonons or spin–orbit coupling, but for the values that name the coupling", "program": "dft"}, "notes": ["HSE06's band edges were sought on its k-mesh, at points where the ground state's bands lie at or near their edges, and where its own levels pointed to a narrower gap. So a place that symmetry doesn't fix is usually taken from those bands, and is only rough.", "The change that spin–orbit coupling makes to the gap is from HSE06 made self-consistent with it.", "Coordinates of k are in the reciprocal axes of the conventional cell.", "The remaining notes are on the crystal's structure and ground state.", "Nearly all the compounds of Fr from which the hull is built are copies of like elements' compounds, so a missing competing phase is likelier than usual."], "values": {"band_gap_eV": 5.46, "gap_type": "indirect", "valence_top_at": "W", "conduction_bottom_at": "near k = (0.29, 0, 0)", "least_direct_gap_eV": 5.65, "least_direct_gap_at": "L", "band_gap_with_spin_orbit_eV": 5.15, "least_direct_gap_with_spin_orbit_eV": 5.52}, "structure": {"cell": {"a": 9.188}, "sites": [["Fr", "8c", 0.25, 0.25, 0.25], ["Na", "4a", 0, 0, 0], ["Sb", "4b", 0.5, 0.5, 0.5], ["F", "24e", 0.2587, 0, 0]], "relaxed_in": "r²SCAN", "starting_structure": "a guess, made by putting other elements into another crystal's structure, with its cell estimated from like compounds, by learned potentials and a fit to DFT's volumes"}, "ground_state": {"method": "r²SCAN", "program": "dft", "energy_above_hull_meV_per_atom": 68, "band_gap_eV": 4.63, "band_gap_with_spin_orbit_eV": 4.31, "magnetic_order": "none"}, "notes_on_the_results": {"on_the_method": {"known_error": "In our tests on ten ionic halides to which it gave 4 to 6 eV, HSE06 was 1.1 to 2.6 eV narrower than the measured band gap."}}, "run_times": {"this_property": ["HSE06 single point with band energies, 2 runs (10 atoms, 3×3×3 k-mesh): 12 s (bands at 3 k-points) and 13 s (bands at 5 k-points) on 16 vCPUs (Intel Xeon).", "HSE06+SOC single point with band energies (10 atoms, 3×3×3 k-mesh, bands at 3 k-points): 4.1 min on 32 vCPUs (Intel Xeon).", "Together these used 2.3 vCPU-hours."]}}